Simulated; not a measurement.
{"film": "amorphous In–Ga–Zn oxide (In:Ga:Zn = 2:3:1)", "defect": "one added H", "method": "Plane-wave PAW DFT in VASP 6.6.1, with the potentials In_d, Ga_d_GW, Zn, O and H, at 450 eV, in a periodic amorphous cell of about 72 metal atoms, made self-consistent at the one k-point (¼, ¼, ¼). Each run begins with a rough one in PBEsol, which in a charged cell gives a BRMIX warning, as it starts from neutral atoms. Every run is a single point at a structure that r²SCAN relaxed in our DFT code, in a cell that a learned potential had quenched. A defect's structure is a minimum from a search about one site. It needn't be the lowest there, nor its charge the stable one. The cell has one defect for about 100 O, and a uniform background cancels any charge. Its O are matched to the perfect film's by the least movement, which also names any vacant site, and a distance from the defect is from the nearest of that site and its H. r²SCAN and LAK are meta-GGAs, and HSE06 is a screened hybrid. A quadrupole coupling, as NMR sees it, is C_Q = eQV_zz/h, where V_zz is the largest principal value in size of the electric field gradient at the nucleus, with the atoms at rest and no spin. η is that tensor's asymmetry, from 0 to 1, and near 1 the sign of C_Q means little. Q is 2.85783 for ²H, −25.58 for ¹⁷O, 772 for ¹¹⁵In, 107 for ⁷¹Ga and 122 for ⁶⁷Zn, in mb (Pyykkö, Mol. Phys. 116, 1328, 2018), the last good to 8%. The cores are frozen, so their polarisation is left out. The atoms described are any H, any hydroxyl's O, the nearest metal to any H on metal and, where electrons are trapped, the nearby metal or pair of metals whose spheres gain most s electrons in r²SCAN. Beside an H, those must also match the metals that hold the electrons in our DFT code. If that leaves no O or no metal, the most changed one is added, which is that within 4 Å whose 1s level the defect moves most, up or down. In, Ga and Zn count as bonded to O within 2.65, 2.35 and 2.5 Å, and to H within 2.45, 2.2 and 2.25, and H to O within 1.3.", "film's_making": "The film is modelled by 8 cubic, periodic and stoichiometric cells of 174 atoms, with no surface and no hydrogen of their own. A learned potential cooled each from a melt, at 10 K/ps from 1,900 to 700 K, at no pressure. r²SCAN relaxed the cells to zero pressure, though a cube keeps a shear stress of about 1 GPa, and aged them: it put a vacancy (neutral, and +2) or a proton at each O, or a hydride beside each metal atom, relaxed, undid that and relaxed again, and kept any form that was over 0.04 eV lower with no O–O or metal–metal bond. A wider search can still find lower ones. A sputtered or ALD film isn't made so, and its structure may differ.", "known_errors": "Against PySCF's r²SCAN with all electrons in 11 small molecules, the gradients at In, Ga and Zn were on average 10 to 12% too small with the usual potentials, and 2 to 4% with semicore ones, which free the next s and p shells. With either they were about 4% too small at O, and 3% too large at H. In four cells of amorphous InGaZnO₄, semicore potentials raised In's by 10%, Ga's by 9% and Zn's by 4%. No value here is corrected for that. In five defects' cells with the usual potentials, a cutoff of 600 eV or four k-points moved an element's in r²SCAN by under 1% on average. No larger cell was tried, and no second code has repeated a film.", "lab_check": "Against seven measured couplings of Zn, Ga and O in crystalline oxides and hydroxides, r²SCAN's median miss was 20%, which misses our bar of 15%, LAK's 20% and HSE06's 18%. r²SCAN's were 20 to 26% too small at three Ga, 43% at the one Zn, and up to 17% too large at three O. With semicore potentials, which we tried afterwards, its median miss was 18%. We found none at In or H, or in a film.", "series": "Quadrupole couplings: added H atoms in amorphous In–Ga–Zn oxide (In:Ga:Zn = 2:3:1)", "cell": {"name": "cell 2, site 158", "atoms_with_no_defect": "In24 Ga36 Zn12 O102", "side_Å": 12.98, "film's_density_g/cm³": 5.81}, "charge": "+1", "hydrogen_is": "a hydroxyl", "atoms_within_4_Å_of_the_defect_or_described_below,_by_their_numbers_in_this_cell,_xyz_in_Å": "H 174: 0.00 0.00 0.00; O 151: 0.07 -0.82 -0.52; Ga 32: 1.50 -1.85 0.43; O 158: 1.00 2.31 0.20; Zn 65: 0.42 -0.06 -2.74; O 146: 2.72 -0.55 0.07; In 0: -1.93 -1.63 -1.25; O 149: -1.65 -0.18 2.50; O 97: -1.69 2.58 0.18; O 157: 0.97 -2.06 2.20; O 144: -2.96 0.19 -1.26; In 23: 1.19 2.17 2.35; O 171: -1.98 -2.77 0.55; O 127: 2.25 1.27 -2.30; In 4: -2.16 2.04 -1.86; O 125: -0.62 -2.03 -2.86; Ga 30: 3.20 -0.32 -1.73; Ga 43: -0.18 3.65 -0.18; O 87: -1.10 0.91 -3.41; In 21: -1.33 -2.23 2.72; O 88: 1.94 -1.25 -3.05; In 1: 2.96 2.60 -0.51; O 89: -0.70 2.46 3.07; O 78: 3.17 1.87 1.57", "about_this_form": ["A wider search in r²SCAN has since found a lower form at this site and charge.", "The perfect film here is a lower form of the cell, to which the search for this defect led."], "nuclei": [{"nucleus": "²H of atom 174", "is": "a hydroxyl's H", "neighbours_(and_how_many_O_each_metal_has)": "nearest O at 0.974 and 2.52 Å; its O has Ga at 2.00 Å (4 O), In at 2.28 Å (5 O), Zn at 2.37 Å (5 O)", "C_Q_MHz": {"r²SCAN": 0.279, "LAK": 0.279, "HSE06": 0.28}, "η": {"r²SCAN": 0.08, "LAK": 0.08, "HSE06": 0.08}}, {"nucleus": "¹⁷O of atom 151", "is": "a hydroxyl's O", "neighbours_(and_how_many_O_each_metal_has)": "Ga at 2.00 Å (4 O), In at 2.28 Å (5 O), Zn at 2.37 Å (5 O); H at 0.974 Å", "from_the_defect_Å": 0.97, "in_the_perfect_film": "Ga at 1.85 Å (4 O), Zn at 2.04 Å (5 O), In at 2.10 Å (5 O)", "moved_from_there_Å": 0.14, "in_the_perfect_film_in_r²SCAN": {"C_Q_MHz": 5.42, "η": 0.86}, "C_Q_MHz": {"r²SCAN": -5.91, "LAK": -6.17, "HSE06": -5.9}, "η": {"r²SCAN": 0.89, "LAK": 0.8, "HSE06": 0.92}}, {"nucleus": "⁷¹Ga of atom 32", "is": "the most changed metal within 4 Å", "neighbours": "O at 1.81, 1.82, 1.86 and 2.00 Å; nearest metal Ga at 3.14 Å", "from_the_defect_Å": 2.42, "in_the_perfect_film": "O at 1.85, 1.85, 1.86 and 1.91 Å; nearest metal Ga at 3.12 Å", "moved_from_there_Å": 0.16, "in_the_perfect_film_in_r²SCAN": {"C_Q_MHz": -12.8, "η": 0.64}, "C_Q_MHz": {"r²SCAN": 25.3, "LAK": 25.4, "HSE06": 26.2}, "η": {"r²SCAN": 0.14, "LAK": 0.14, "HSE06": 0.15}}], "other_atoms_within_4_Å": {"columns": "the atom (and its neighbours), its distance from the defect in Å, C_Q in MHz in the perfect film in r²SCAN, the same here in r²SCAN, LAK and HSE06, and η here in r²SCAN", "rows": ["O 158 (In2Ga) 2.52 4.55 3.69 3.43 3.85 0.55", "Zn 65 (5 O) 2.77 -17.6 -33.2 -33.7 -34.7 0.71", "O 146 (Ga3) 2.78 5.59 5.45 5.09 5.66 0.12", "In 0 (5 O) 2.82 -143 175 175 186 0.35", "O 149 (In2Ga) 3.00 -4.03 -3.95 -3.72 -4.13 0.83", "O 97 (InGa2) 3.08 5.10 4.89 4.60 5.03 0.11", "O 157 (In3Ga) 3.17 -2.32 -2.64 -2.49 -2.75 0.68", "O 144 (In2Ga) 3.22 4.83 5.07 4.71 5.28 0.47", "In 23 (5 O) 3.41 -304 -293 -290 -311 0.58", "O 171 (In2GaZn) 3.45 3.04 3.27 3.09 3.46 0.30", "O 127 (InGa2Zn) 3.45 2.58 -2.22 -2.11 -2.28 0.84", "In 4 (5 O) 3.51 -176 -154 -152 -159 0.11", "O 125 (InGaZn2) 3.56 -4.18 -4.23 -4.00 -4.48 0.22", "Ga 30 (5 O) 3.65 18.4 18.0 18.1 18.6 0.76", "Ga 43 (4 O) 3.66 23.7 23.6 23.6 24.5 0.58", "O 87 (InGaZn) 3.70 6.60 6.74 6.37 6.91 0.38", "In 21 (6 O) 3.75 -302 -308 -306 -325 0.20", "O 88 (Ga3Zn) 3.82 -2.62 -2.13 -2.06 -2.21 0.74", "In 1 (6 O) 3.97 -200 -222 -220 -235 0.81", "O 89 (In2Zn) 4.00 4.30 4.18 3.85 4.40 0.32", "O 78 (In2Ga2) 4.00 -2.90 -2.89 -2.78 -3.00 0.68"]}, "run_times": ["r²SCAN ground state, with core levels and field gradients, in VASP, 2 runs (174 to 175 atoms): 635 to 712 s each on 16 vCPUs (AMD EPYC, Intel Xeon).", "LAK ground state, with core levels and field gradients, in VASP (175 atoms): 751 s on 16 vCPUs (Intel Xeon).", "HSE06 ground state, with core levels and field gradients, in VASP (175 atoms): 3,996 s on 16 vCPUs (AMD EPYC)."]}